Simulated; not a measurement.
{"material": "amorphous As₂₀S₄₀Se₄₀", "nominal_atomic_percent": {"As": 20.0, "S": 40.0, "Se": 40.0}, "how_its_cells_were_made": "A learned potential (a NEP) cooled 6 melts of about 100 atoms (starting temperature 1200 K) at 0.7 K/ps, under 0.3 GPa, and another, PET-MAD, annealed them. VASP, in r²SCAN+rVV10 without spin, then relaxed each glass's atoms and volume at 0 K. The melts were cooled under a load, which was chosen to bring six trial glasses near their measured densities. So fast a quench leaves more disorder than a real glass has, and the composition may really crystallise or unmix.", "cell": "Number 1 of 6. One cell's values scatter about the glass's.", "atoms_in_the_cell": {"As": 20, "S": 40, "Se": 40}, "structure": {"method": "A learned potential's quench, last relaxed in r²SCAN+rVV10 by our DFT code.", "cubic_cell_side_angstrom": 14.192, "positions_angstrom": {"As": [[4.89, 2.92, 10.66], [0.59, 3.42, 6.71], [7.65, 3.63, 5.43], [4.29, 5.28, 3.43], [11.02, 8.64, 10.21], [9.93, 0.15, 7.21], [10.68, 1.29, 13.85], [2.75, 9.41, 9.41], [2.93, 2.1, 4.18], [12.04, 11.78, 7.1], [7.61, 1.87, 12.77], [7.85, 10.1, 9.55], [12.29, 2.35, 2.18], [1.94, 14.06, 0.88], [8.8, 4.95, 8.72], [14.03, 1.35, 12.81], [12.05, 13.82, 4.35], [4.3, 12.42, 7.79], [1.65, 4.5, 9.95], [11.35, 11.08, 0.46]], "S": [[2.0, 5.12, 14.19], [5.32, 6.38, 5.15], [13.42, 5.18, 7.0], [8.3, 1.47, 4.87], [9.28, 4.95, 1.08], [2.15, 10.87, 12.82], [3.39, 13.9, 9.33], [3.43, 8.04, 7.71], [6.67, 8.24, 13.71], [6.06, 7.97, 4.13], [6.43, 0.56, 4.37], [13.39, 2.32, 9.47], [13.62, 0.94, 3.35], [12.54, 14.18, 13.91], [7.92, 2.88, 8.99], [2.63, 8.08, 3.22], [4.81, 10.7, 0.41], [10.78, 4.73, 9.79], [13.54, 12.67, 5.61], [5.01, 8.65, 0.62], [3.38, 13.22, 5.89], [8.01, 12.81, 2.15], [13.43, 3.5, 13.22], [6.75, 5.89, 11.29], [10.34, 1.2, 1.91], [11.36, 7.64, 4.93], [6.44, 13.26, 7.8], [10.05, 10.55, 9.46], [10.97, 6.72, 12.97], [1.93, 12.43, 2.47], [8.39, 7.9, 6.9], [5.86, 5.69, 1.82], [6.88, 2.08, 0.81], [0.55, 3.83, 0.62], [4.83, 3.34, 4.51], [1.6, 7.84, 10.6], [11.46, 3.89, 3.66], [11.61, 13.49, 8.51], [1.43, 13.9, 8.74], [4.18, 10.95, 12.67]], "Se": [[0.41, 12.19, 9.7], [9.92, 4.79, 13.14], [1.04, 7.13, 0.26], [0.31, 6.97, 6.08], [0.71, 7.15, 2.57], [4.74, 2.19, 0.8], [2.56, 2.67, 11.27], [1.34, 3.92, 4.47], [9.91, 12.23, 5.99], [1.51, 12.99, 12.9], [5.7, 0.88, 11.71], [7.83, 10.86, 1.23], [9.63, 4.53, 6.44], [12.66, 0.82, 10.96], [11.6, 3.02, 8.47], [2.64, 4.24, 7.77], [0.82, 10.36, 8.27], [11.43, 1.46, 5.81], [9.85, 9.69, 1.73], [0.66, 10.78, 1.81], [4.3, 14.05, 1.25], [9.63, 8.3, 12.14], [9.6, 8.82, 5.15], [5.82, 7.82, 11.66], [8.92, 14.01, 13.09], [3.09, 6.21, 10.85], [12.81, 8.47, 6.5], [7.48, 6.85, 2.83], [3.15, 1.22, 6.42], [6.98, 12.39, 9.75], [12.62, 11.01, 2.53], [3.88, 9.49, 6.12], [6.35, 3.29, 7.5], [11.16, 5.47, 2.16], [7.15, 9.66, 7.27], [12.74, 9.39, 13.59], [5.63, 4.37, 12.47], [7.04, 12.69, 4.24], [2.09, 9.75, 4.64], [12.86, 9.9, 11.34]]}}, "density": {"method": "The volume that VASP's r²SCAN+rVV10 gave after the learned potential's quench.", "known_error": "It was about 4% under the measured density in 32 chalcogenide glasses and films.", "g_per_cm3": 3.45}, "thermal_conductivity": {"method": "Calculated by the harmonic theory of Allen and Feldman, in r²SCAN+rVV10 without spin, by our plane-wave PAW DFT code. That relaxed the cell's atoms again at its volume, to 0.003 eV/Å, and found its force constants by perturbation theory, at 300 eV and Γ. They were interpolated to 4×4×4 wavevectors, with the long-ranged forces of the Born charges. A mode's diffusivity sums its couplings to the others by the heat flux, and we gave that sum's delta function a Gaussian's standard deviation of 0.45 meV, which is four spacings of the lower half of the modes. The modes have Bose–Einstein statistics, and the structure is frozen at every temperature. Anharmonicity, the long free paths of sound waves, any electrons' heat and a film's interfaces are left out.", "known_error": "It usually reads low, and it failed its check on changes. For about 35 chalcogenide glasses and films at room temperature, it gave a median of about 0.75 of the measured value, and 0.6 to 1.15 for eight in ten. Most bulk selenides read about 0.7, as did Ge₂Sb₂Te₅, the best-measured film, while one laboratory's films and two Te-rich glasses mostly read high. It followed the changes among bulk Ge–Ga–Se glasses, but among like tellurides it did worse than assuming none. Other temperatures are unchecked, and many such glasses soften or crystallise below 600 K.", "at_300_k_w_per_m_k": 0.141, "along_x_y_and_z_at_300_k_w_per_m_k": [0.151, 0.138, 0.135], "by_temperature_w_per_m_k": {"100 K": 0.129, "150 K": 0.136, "200 K": 0.139, "250 K": 0.14, "300 K": 0.141, "400 K": 0.142, "500 K": 0.143, "600 K": 0.143}}, "dielectric_response": {"method": "Perturbation theory in r²SCAN+rVV10 by our DFT code, on one shifted k-point, with the ions' part from the harmonic modes at Γ. One soft mode can dominate that part in a cell.", "known_error": "These weren't checked against measurements, and defect levels in a quenched cell's gap can inflate them. In 99 chalcogenide cells the electronic constant was a median 6% above that of a method in VASP, and the static one 9%.", "electronic_dielectric_constant": 6.43, "static_dielectric_constant": 7.79, "mean_born_charges_e": {"As": 1.61, "S": -0.57, "Se": -0.23}}, "run_times": ["r²SCAN+rVV10 relaxation, perturbation theory with a field and Allen–Feldman sums in our DFT code (100 atoms): 782 s on 16 vCPUs (AMD EPYC)."]}